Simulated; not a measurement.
{"formula": "Na2NpCl5", "space_group": "Cmcm", "property": "orbital make-up of the electronic states", "method": {"name": "r²SCAN+U (U = 1 eV on Np), with Löwdin's projections of the states", "program": "dft", "known_error": "We haven't tested it with a U on an f shell, and without a U another choice of orbitals often changes a share by 10 to 60% of itself, and typically moves a centre by 0.1 eV, or by 0.3 for an early metal's d and 0.7 for a metal's p."}, "notes": ["The DFT code projects the states on free atoms' orbitals, made orthogonal by Löwdin's method, and our own script averages over energy, so counts and shares are approximate.", "A shell's centre is the mean energy of the middle 80% of its filled states, over all its element's atoms, and its marks are the means around their 10% and 90% points. Its count includes its share of the bonds, so a formally empty shell has one too.", "Energies are from the valence-band top, and states are counted down to −12 eV, or −17 for Np 6d and Cl 3p. A shell may have gaps between its marks, so its centre is a mean and needn't be a level. Weight in a distant band can pull a mark far out, and the centre too.", "The U lowers the filled states of the shell that it acts on and raises the empty ones, so these figures depend on its size.", "In reality the 5f states of Np are much changed by spin–orbit coupling and by correlation, which are left out, so their figures are only a rough guide.", "The shares of the highest filled and the lowest empty state are means over any states that are degenerate with them. Those within 0.3 eV can differ, since a flatter band nearby can outweigh that state.", "The rest of the states lies in shells that aren't named, such as most elements' outer s, or in no orbital, as between the atoms. Most metals' empty p shells aren't projected on, so their neighbours' counts and shares take in part of that weight.", "The d shell of Np is wide enough to take in part of the neighbours' states, so its weight in the filled states can be too high.", "The remaining notes are on the crystal's structure and ground state.", "The ground state's moments on neptunium are the spins alone, without the orbital moments that spin–orbit coupling brings. The real moments on neptunium, and their order, may be quite different, or they may vanish.", "r²SCAN+U can choose the wrong magnetic order, or give one to a crystal that really has none."], "caution": "The crystal's structure or ground state is in some doubt; see the notes after the results.", "values": {"filled_shells": {"Np 6d": {"electrons_per_atom": 1.6, "centre_eV": null, "lower_mark_eV": null, "upper_mark_eV": -2.7}, "Np 5f": {"electrons_per_atom": 4.2, "centre_eV": -0.27, "lower_mark_eV": -1.8, "upper_mark_eV": 0.0}, "Cl 3p": {"electrons_per_atom": 5.5, "centre_eV": -2.96, "lower_mark_eV": -4.0, "upper_mark_eV": -2.2}}, "shares_within_0.3_eV_of_the_valence_band_top_percent": {"Np 5f": 90, "Cl 3p": 9, "the rest": 1}, "shares_within_0.3_eV_of_the_conduction_band_bottom_percent": {"Np 5f": 94, "Cl 3p": 2, "Np 6d": 1, "the rest": 2}, "shares_of_the_highest_filled_state_percent": {"Np 5f": 86, "Cl 3p": 13, "Np 6d": 1, "the rest": 1}, "shares_of_the_lowest_empty_state_percent": {"Np 5f": 97, "Np 6d": 2, "the rest": 1}, "other_spins_edge_below_the_valence_band_top_eV": 1.82, "other_spins_edge_above_the_conduction_band_bottom_eV": 0.8, "top_and_bottom_have_opposite_spins": false}, "structure": {"cell": {"a": 5.409, "b": 13.49, "c": 13.874}, "sites": [["Na", "8f", 0, 0.1459, 0.052], ["Np", "4c", 0, 0.807, 0.25], ["Cl", "4c", 0, 0.2513, 0.25], ["Cl", "8f", 0, 0.0453, 0.6202], ["Cl", "8f", 0, 0.3088, 0.583]], "relaxed_in": "r²SCAN+U (U = 1 eV on Np)", "starting_structure": "a calculated one from the Alexandria database"}, "ground_state": {"method": "r²SCAN+U", "program": "dft", "energy_above_hull_meV_per_atom": 73, "magnetic_order": "ferromagnetic", "kind_of_order_is_decided_in_this_method": false}, "notes_on_the_results": {"notes": ["Part of Np 6d lies far down, among the s bands, which pull its lower mark down to −15.1 eV, and can pull its centre too, which comes out at −5.49 eV, so neither is given as a value.", "The remaining notes are on the crystal's structure and ground state.", "The magnetic order is undecided, since the lowest states are too close to rank with confidence.", "The electrons with a U may settle in several states, and this is the lowest that a search found in this cell."]}, "run_times": {"this_property": ["r²SCAN+U single point with density of states (16 atoms, 75 k-points, 484-point k-mesh for the density of states, spin-polarised): 74 s on 16 vCPUs (Intel Xeon)."]}}